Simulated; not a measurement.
{"formula": "Mg31ZnO32", "space_group": "Pm-3m", "property": "electronic permittivity and Born charges", "method": {"name": "HSE06 perturbation theory, with the ions held, on the structure from r²SCAN", "program": "dft", "known_error": "In our tests of HSE06 on 19 crystals without moments, the electronic permittivity was typically 2% from the measured one, and at worst 35% too low."}, "notes": ["The indices and the reflectance, at normal incidence, hold well below the gap and above the vibrations, and the polarisability is by Clausius and Mossotti's relation.", "Tensors have x along a and y in the plane of a and b, and a Born tensor is that of the atom at its site's listed position, with a row for each direction of the field. An element's sites are numbered in the structure's order.", "The structure's stability wasn't tested in HSE06.", "The remaining notes are on the crystal's structure and ground state.", "The gap in r²SCAN is typically 20 to 30% too narrow, by our tests."], "values": {"electronic_permittivity": 3.01, "refractive_index": 1.74, "principal_refractive_indices": [1.735, 1.735, 1.735], "birefringence": 0.0, "reflectance_below_the_gap": 0.072, "electronic_polarisability_Å3_per_formula_unit": 57.1, "electronic_permittivity_tensor": [[3.01, 0, 0], [0, 3.01, 0], [0, 0, 3.01]], "born_charges_e": [{"site": "Mg1", "mean": 2.0}, {"site": "Mg2", "mean": 2.03, "tensor": [[2.12, 0, 0], [0, 1.98, 0], [0, 0, 1.98]]}, {"site": "Mg3", "mean": 1.99, "tensor": [[1.99, 0, 0], [0, 2.0, 0], [0, 0, 2.0]]}, {"site": "Mg4", "mean": 2.0, "tensor": [[2.01, 0, 0], [0, 1.99, 0], [0, 0, 1.99]]}, {"site": "Mg5", "mean": 1.99, "tensor": [[1.98, 0, 0], [0, 2.0, 0.05], [0, 0.05, 2.0]]}, {"site": "Zn", "mean": 2.2}, {"site": "O1", "mean": -2.0, "tensor": [[-1.99, 0, 0], [0, -2.0, 0], [0, 0, -2.0]]}, {"site": "O2", "mean": -2.03, "tensor": [[-2.21, 0, 0], [0, -1.94, 0], [0, 0, -1.94]]}, {"site": "O3", "mean": -1.99, "tensor": [[-1.99, -0.01, -0.01], [-0.01, -1.99, -0.01], [-0.01, -0.01, -1.99]]}, {"site": "O4", "mean": -2.0, "tensor": [[-2.0, 0, 0], [0, -1.99, 0], [0, 0, -2.03]]}]}, "structure": {"cell": {"a": 8.413}, "sites": [["Mg", "1a", 0, 0, 0], ["Mg", "3c", 0, 0.5, 0.5], ["Mg", "3d", 0.5, 0, 0], ["Mg", "12i", 0, 0.2501, 0.2501], ["Mg", "12j", 0.5, 0.2501, 0.2501], ["Zn", "1b", 0.5, 0.5, 0.5], ["O", "6e", 0.2499, 0, 0], ["O", "6f", 0.2472, 0.5, 0.5], ["O", "8g", 0.2502, 0.2502, 0.2502], ["O", "12h", 0.2498, 0.5, 0]], "relaxed_in": "r²SCAN", "starting_structure": "a guess, made by putting other elements into another crystal's structure, and relaxing or resizing it with learned potentials"}, "ground_state": {"method": "r²SCAN", "program": "dft", "energy_above_hull_meV_per_atom": 3, "magnetic_order": "none"}, "run_times": {"this_property": ["HSE06 single point (64 atoms, 4 k-points): 14 s on 16 vCPUs (AMD EPYC).", "HSE06 DFPT permittivity and Born charges with their ground state (64 atoms, 4 k-points, further k-points of its own for the field's response): 1.8 min on 16 vCPUs (AMD EPYC).", "Together these used 33 vCPU-minutes."]}}